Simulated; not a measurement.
{"formula": "La2Zn4Ga3Sn", "space_group": "P-4m2", "property": "electric field gradients and quadrupole couplings", "method": {"name": "r²SCAN", "program": "dft", "known_error": "In our tests on 74 crystals, 83 quadrupole couplings of various elements lay typically 10% from the measured ones, and within 25% four times in five, though small ones can be far off."}, "notes": ["The gradients are for atoms at rest. Vzz is the tensor's principal value of largest size. A coupling is the size of eQVzz/h, for the isotope's tabulated quadrupole moment Q (Stone, IAEA, INDC(NDS)-0833, 2021). A site's number counts its element's sites in the structure's order.", "Spin–orbit coupling is left out, which can move the gradients at and beside Sn. In our tests it moved some heavy elements' by next to nothing, and Bi's in Bi₂Se₃ by over half."], "caution": "Some of these results are doubtful; see the notes after them.", "structure": {"cell": {"a": 4.376, "c": 10.653}, "sites": [["La", "2g", 0, 0.5, 0.2386], ["Zn", "1a", 0, 0, 0], ["Zn", "1b", 0.5, 0.5, 0], ["Zn", "2g", 0, 0.5, 0.6455], ["Ga", "1c", 0.5, 0.5, 0.5], ["Ga", "2g", 0, 0.5, 0.8739], ["Sn", "1d", 0, 0, 0.5]], "relaxed_in": "r²SCAN", "starting_structure": "a calculated one from the Alexandria database"}, "values": {"sites": {"La": {"Vzz_1e21_V_per_m2": 5.75, "asymmetry": 0.25, "isotope": "139La", "quadrupole_coupling_size_MHz": 28.7, "highest_NQR_line_MHz": 6.1}, "Zn1": {"Vzz_1e21_V_per_m2": -3.24, "asymmetry": 0.0, "isotope": "67Zn", "quadrupole_coupling_size_MHz": 9.55, "highest_NQR_line_MHz": 2.87}, "Zn2": {"Vzz_1e21_V_per_m2": -3.58, "asymmetry": 0.0, "isotope": "67Zn", "quadrupole_coupling_size_MHz": 10.6, "highest_NQR_line_MHz": 3.17}, "Zn3": {"Vzz_1e21_V_per_m2": -1.76, "asymmetry": 0.14, "isotope": "67Zn", "quadrupole_coupling_size_MHz": 5.18, "highest_NQR_line_MHz": 1.55}, "Ga1": {"Vzz_1e21_V_per_m2": -8.27, "asymmetry": 0.0, "Vzz_axis": "along c", "isotope": "69Ga", "quadrupole_coupling_size_MHz": 34.2, "highest_NQR_line_MHz": 17.1}, "Ga2": {"Vzz_1e21_V_per_m2": 0.72, "asymmetry": 0.04, "Vzz_axis": "along c (towards a neighbouring Zn)", "isotope": "69Ga", "quadrupole_coupling_size_MHz": 2.99, "highest_NQR_line_MHz": 1.49}, "Sn": {"Vzz_1e21_V_per_m2": -14.2, "asymmetry": 0.0}}}, "ground_state": {"method": "r²SCAN", "program": "dft", "energy_above_hull_meV_per_atom": 21, "magnetic_order": "none"}, "notes_on_the_results": {"notes": ["At Ga2, a coarser mesh of k-points changes the gradient by 7%.", "By Löwdin's projections, Ga1's p orbital along the axis of Vzz holds 1.06 electrons, and the two across it 0.76 each on average; Ga2's p orbital along the axis of Vzz holds 1.04 electrons, and the two across it 1.03 each on average. These counts move charge from anions to cations, so they compare only between sites with like neighbours, and to about 0.03 electron. In our tests such counts followed large changes of a gradient, but not always those of about 10%.", "At La, Zn1, Zn2, Zn3 and Sn, a coarser mesh of k-points may change the gradient by up to a quarter, or by 0.04 × 10²¹ V/m² where it is small."]}, "run_times": {"this_property": ["r²SCAN single point with electric field gradients, 2 runs (10 atoms): 13 s (968 k-points) and 19 s (1,960 k-points) on 16 vCPUs (AMD EPYC).", "r²SCAN single point (10 atoms, 432 k-points): 43 s on 4 vCPUs (AMD EPYC).", "Together these used 11 vCPU-minutes."]}}